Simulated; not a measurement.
{"formula": "CaLaAg3", "space_group": "Cmcm", "property": "relaxed structure and formation energy", "method": {"name": "r²SCAN", "program": "dft", "known_error": "On alloys and other crystals with few anions or none in our tests, it missed measured formation enthalpies by 0.05 eV per atom and volumes by 1.5% on average. Its competing phases and elements may have used any of our builds. Put on one zero, their energies agreed within 0.13 meV per atom in nine of ten, but about one magnetic run in fifty ended in another state."}, "notes": ["A learned potential took the relaxation's first steps, and DFT finished it. No distortion of lower symmetry was looked for, except any that an order of spins or orbitals brings, so the crystal may be unstable against one.", "The hull is built from a list of measured and predicted phases of these elements, in the same method. Most of those were relaxed by a learned potential and then loosely by DFT, which in a few left the potential's cell as it was.", "In our tests the cohesive energies of 22 transition metals missed by 0.4 eV per atom on average, and a compound carries its elements' errors in proportion.", "The states at the Fermi level are averaged over about 0.1 eV.", "A label such as Ag1 counts that element's sites, in the structure's order.", "The formation energy is relative to fcc Ca, double hcp La and fcc Ag.", "Our list of phases has no other structure of this formula, so none was compared."], "values": {"formation_energy_eV_per_atom": -0.283, "energy_above_hull_meV_per_atom": 20, "cohesive_energy_eV_per_atom": 3.21, "band_gap_eV": 0.0, "states_at_fermi_level_per_eV_per_atom": 0.66, "unenhanced_sommerfeld_coefficient_mJ_per_K2_per_mol_of_atoms": 1.56, "density_g_per_cm3": 6.5, "volume_Å3_per_atom": 25.69, "magnetic_order": "none", "dimensions_of_bonding": 3, "is_polar": false, "nearest_neighbours_Å": {"Ag–Ag": 2.73, "Ca–Ag": 3.09, "La–Ag": 3.34}, "neighbours": {"Ca": "7 Ag (2 at 3.09, 4 at 3.17 and 1 at 3.30 Å) and 6 Ca (2 at 3.86 and 4 at 3.89 Å)", "La": "12 Ag at 3.34 to 3.47 Å and 2 La at 3.86 Å", "Ag1": "2 Ag at 2.81 Å (114° apart), 5 Ca (4 at 3.17 and 1 at 3.30 Å) and 2 La at 3.47 Å", "Ag2": "3 Ag (2 at 2.73 and 1 at 2.74 Å) and 6 La (4 at 3.35 and 2 at 3.37 Å)", "Ag3": "3 Ag (1 at 2.74 and 2 at 2.81 Å), 2 Ca at 3.09 Å and 4 La at 3.34 Å"}, "lowest_mixture_of_other_formulas": [{"formula": "LaAg2", "space_group": "Imma", "share_of_atoms": 0.6, "formation_energy_eV_per_atom": -0.3, "structure_is_from": "the Materials Project"}, {"formula": "CaAg", "space_group": "Cmcm", "share_of_atoms": 0.4, "formation_energy_eV_per_atom": -0.306, "structure_is_from": "the Materials Project"}], "energy_above_that_mixture_meV_per_atom": 20}, "structure": {"cell": {"a": 3.865, "b": 28.192, "c": 4.715}, "sites": [["Ca", "4c", 0, 0.207, 0.25], ["La", "4c", 0, 0.9266, 0.25], ["Ag", "4c", 0, 0.3241, 0.25], ["Ag", "4c", 0, 0.5244, 0.25], ["Ag", "4c", 0, 0.6215, 0.25]], "relaxed_in": "r²SCAN", "before_relaxation": {"source": "a calculated one from the Alexandria database", "space_group": "Cmcm", "cell": {"a": 3.811, "b": 28.247, "c": 4.822}, "sites": [["Ca", "4c", 0, 0.2077, 0.25], ["La", "4c", 0, 0.9258, 0.25], ["Ag", "4c", 0, 0.3236, 0.25], ["Ag", "4c", 0, 0.524, 0.25], ["Ag", "4c", 0, 0.6217, 0.25]]}}, "notes_on_the_results": {"notes": ["The relaxed crystal is itself among the listed phases, one from Alexandria.", "No lower state came from starting with parallel or opposed spins."]}, "run_times": {"relaxation_and_ground_state": ["The learned potential PET-MAD, first guess at the structure, which DFT may not use (10 atoms): 10 s on 4 vCPUs (AMD EPYC).", "r²SCAN single point, 8 runs (10 atoms): from 11 s (120 k-points, light settings) to 36 s (120 k-points, spin-polarised, light settings) on 4 vCPUs (AMD EPYC), summing to 3.0 min.", "r²SCAN single point, 5 runs: from 13 s (10 atoms, 495 k-points) to 41 s (20 atoms, 100 k-points, spin-polarised, light settings) on 16 vCPUs (AMD EPYC), summing to 1.9 min.", "r²SCAN relaxation, 2 runs (10 atoms): 20 s (495 k-points, 5 steps) and 21 s (160 k-points, 6 steps) on 16 vCPUs (AMD EPYC).", "r²SCAN single point with band energies (10 atoms, 200 k-points, bands at 177 k-points): 25 s on 16 vCPUs (AMD EPYC).", "Together these used 61 vCPU-minutes."]}}